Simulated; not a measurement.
{"formula": "ZnSnAsP", "space_group": "R3m", "property": "phonon spectrum", "method": {"name": "harmonic phonons by finite displacements in r²SCAN", "program": "The DFT code for the forces and phonopy 4.13 for the dynamical matrices, with our own scripts for the force constants, their interpolation and the sums", "known_error": "In our tests of r²SCAN on insulators without moments, the highest optical frequency at Γ, without any longitudinal shift, was typically 1.3% from the measured one (91 crystals) and the entropy at 298 K 1.2% (62), with nine in ten within about 6 and 4%, but one soft polar mode was 30% too low. Those tests had phonopy's usual interpolation, and not this one, which hasn't been tested against measurement. It's least sure for the softest sound waves, which it can make too stiff or too soft, and so for the displacements, above all in layers, chains or molecules."}, "notes": ["The force constants are from frozen waves at 4 distinct wavevectors, on a superlattice that is at least 8 Å across.", "On a superlattice under 10 Å across the displacements may be off by 5% or more, since it has few of the long waves on which they rest.", "The sums over the modes are given whether or not the crystal survives to each temperature, and leave out anharmonicity and thermal expansion.", "An instability between the calculated wavevectors could be missed, as could a weak one to a uniform strain.", "The Debye temperature is that of a Debye spectrum with the same mean frequency, and can lie far from the usual one, which rests on the sound waves.", "Wavevectors q are in the reciprocal axes of the conventional cell.", "The values leave out spin–orbit coupling."], "caution": "Some of these results are doubtful; see the notes after them.", "values": {"has_imaginary_modes": false, "highest_frequency_cm-1": 347, "optical_frequencies_at_gamma_cm-1": [58, 58, 140, 215, 215, 227, 305, 305, 331], "frequencies_at_zone_boundary_cm-1": {"q = (0, 0, 3/2)": [37, 37, 55, 55, 94, 124, 216, 216, 225, 304, 304, 347], "q = (0, 1/2, 1)": [55, 59, 78, 81, 157, 187, 208, 210, 219, 317, 322, 327], "q = (1/2, 0, 1/2)": [65, 83, 86, 98, 133, 178, 209, 210, 216, 315, 321, 331]}, "dispersion_cm-1": {"(ζ, 0, 0)": {"ζ = 0": [0, 0, 0, 58, 58, 140, 215, 215, 227, 305, 305, 331], "ζ = 3/8*": [58, 64, 81, 103, 133, 171, 208, 211, 218, 314, 319, 330], "ζ = 3/4*": [54, 60, 74, 94, 123, 143, 213, 213, 218, 310, 313, 335], "ζ = 9/8*": [35, 51, 63, 70, 92, 133, 215, 216, 222, 306, 307, 340], "ζ = 3/2": [55, 59, 78, 81, 157, 187, 208, 210, 219, 317, 322, 327]}, "(ζ, ζ, 0)": {"ζ = 0": [0, 0, 0, 58, 58, 140, 215, 215, 227, 305, 305, 331], "ζ = 1/6*": [45, 65, 85, 98, 122, 152, 210, 215, 217, 310, 317, 330], "ζ = 1/4*": [59, 87, 103, 106, 135, 170, 208, 210, 215, 309, 327, 328], "ζ = 1/3*": [66, 76, 106, 121, 143, 175, 205, 208, 216, 307, 327, 331], "ζ = 1/2": [55, 59, 78, 81, 157, 187, 208, 210, 219, 317, 322, 327]}, "(0, 0, ζ)": {"ζ = 0": [0, 0, 0, 58, 58, 140, 215, 215, 227, 305, 305, 331], "ζ = 3/8*": [13, 13, 30, 58, 58, 140, 215, 215, 226, 305, 305, 333], "ζ = 3/4*": [25, 25, 57, 57, 58, 137, 215, 215, 225, 304, 304, 339], "ζ = 9/8*": [34, 34, 56, 56, 82, 130, 216, 216, 225, 304, 304, 345], "ζ = 3/2": [37, 37, 55, 55, 94, 124, 216, 216, 225, 304, 304, 347]}}, "density_of_states": {"bin_width_cm-1": 20, "percent_of_modes": [0, 1, 6, 13, 9, 5, 5, 5, 4, 1, 24, 1, 0, 0, 0, 12, 13, 0]}, "mean_frequency_cm-1": 182, "mean_frequency_by_element_cm-1": {"Zn": 140, "Sn": 137, "As": 170, "P": 283}, "debye_temperature_of_the_mean_frequency_K": 350, "widest_gap_cm-1": 77, "branch_groups": [{"branches": 6, "range_cm-1": [0, 187], "kinetic_energy_percent": {"Zn": 43, "Sn": 32, "As": 17}}, {"branches": 3, "range_cm-1": [205, 227], "kinetic_energy_percent": {"As": 65, "Sn": 30}}, {"branches": 3, "range_cm-1": [304, 347], "kinetic_energy_percent": {"P": 83, "Zn": 11}}], "zero_point_energy_meV_per_atom": 33.9, "vibrational_free_energy_meV_per_atom": {"50 K": 33, "100 K": 29, "200 K": 10, "298 K": -20, "600 K": -154, "1000 K": -390}, "vibrational_entropy_J_per_K_mol_atoms": {"50 K": 4.3, "100 K": 11.9, "200 K": 24.6, "298 K": 33.4, "600 K": 50.2, "1000 K": 62.7}, "isochoric_heat_capacity_J_per_K_mol_atoms": {"50 K": 7.5, "100 K": 14.8, "200 K": 21.1, "298 K": 23.0, "600 K": 24.4, "1000 K": 24.8}, "isochoric_specific_heat_at_298_K_J_per_g_K": 0.318, "mean_on_site_force_constant_N_per_m": {"Zn": 96, "Sn": 177, "As": 146, "P": 159}, "rms_displacement_along_one_axis_at_298_K_Å": {"Zn": 0.11, "Sn": 0.099, "As": 0.097, "P": 0.098}, "rms_displacement_along_one_axis_at_0_K_Å": {"Zn": 0.049, "Sn": 0.039, "As": 0.042, "P": 0.05}, "rms_displacement_by_axis_at_298_K_Å": {"Zn": {"c": 0.117, "perpendicular to c": 0.107}, "Sn": {"c": 0.102, "perpendicular to c": 0.097}, "As": {"c": 0.092, "perpendicular to c": 0.099}, "P": {"c": 0.102, "perpendicular to c": 0.096}}}, "structure": {"cell": {"a": 4.062, "c": 20.121}, "sites": [["Zn", "3a", 0, 0, 0], ["Sn", "3a", 0, 0, 0.4767], ["As", "3a", 0, 0, 0.8699], ["P", "3a", 0, 0, 0.3538]], "relaxed_in": "r²SCAN", "starting_structure": "a calculated one from the Alexandria database"}, "ground_state": {"method": "r²SCAN", "program": "dft", "energy_above_hull_meV_per_atom": 39, "magnetic_order": "none"}, "notes_on_the_results": {"notes": ["For the interpolation, each force constant is shared among its pair's periodic images, with weights that fall as the seventh power of their distance, and the shares are then adjusted to meet Born and Huang's conditions of rotational invariance and zero stress. That leaves the modes at the superlattice's own wavevectors as they were calculated.", "With so small a gap the electrons are smeared by 0.15 eV, as a metal's are, which can put some of them across it.", "The band gap in r²SCAN is too small for Born charges, so the LO–TO splitting is left out near Γ, and the top of each band of modes may be too low. So may the highest frequency, and any gap between the bands may be too wide or not be real.", "The zone's boundary is listed only where a wave doubles the cell. The softest mode there has 56% of its kinetic energy on Sn and 31% on As, and moves the atoms mostly perpendicular to c.", "The dispersion's lines are in the reciprocal axes of the conventional cell, and run from Γ up to the wave that doubles the primitive cell. A point with * is interpolated, which is least sure for the lowest branches, and can make a real mode imaginary, or an imaginary one real. On a superlattice under 10 Å across, a low mode with * can be off by half or more, as one was in our test of HfVGe. Without the LO–TO splitting, its longitudinal modes may be too low at ζ = 0, and any interpolated point is less sure.", "The remaining notes are on the crystal's structure and ground state.", "In r²SCAN, a gap as narrow as this crystal's is often half the real one, or less."]}, "run_times": {"this_property": ["r²SCAN single point (4 atoms, 1,568 k-points): 31 s on 4 vCPUs (AMD EPYC).", "r²SCAN single point, 28 runs: from 19 s (4 atoms, 1,568 k-points) to 45 s (8 atoms, 784 k-points) on 16 vCPUs (AMD EPYC), summing to 14 min.", "phonopy, phonon spectrum and thermal properties from given force constants (4 atoms): 2 s on 4 vCPUs (AMD EPYC).", "phonopy, phonon spectrum and thermal properties from given force constants (4 atoms): 1 s on 1 vCPU (Intel Xeon).", "phonopy, phonon density of states from given force constants (4 atoms): 1 s on 1 vCPU (Intel Xeon).", "phonopy, phonon dispersion from given force constants (4 atoms): 1 s on 1 vCPU (Intel Xeon).", "Together these used 3.9 vCPU-hours."]}}